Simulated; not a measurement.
{"formula": "CaAl2As2O7", "space_group": "R32", "property": "second-order optical susceptibility", "method": {"name": "r²SCAN perturbation theory to third order, for the electrons at low frequency with the ions held", "program": "The DFT code, with our own scripts for the figures over directions", "known_error": "In our tests on 17 crystals with gaps over 1.5 eV in r²SCAN, a main entry was typically 15% from the one measured with infrared light and at worst 3 times it, in NaNO₂, and small entries were far rougher."}, "notes": ["The response has local fields but no excitons, and keeps r²SCAN's own gap, which is about 4.7 eV on its k-mesh, though a mesh can miss the band edges.", "d is half of χ⁽²⁾, in Voigt's notation with x along a and z along c. Symmetry, and Kleinman's at low frequency, gives the entries that aren't listed, and all change sign in the inverted crystal.", "A powder's d is Kurtz and Perry's root mean square over orientations, which ignores phase matching. The largest d is a size, without its sign.", "Miller's ratio is the powder's d over the cube of the mean linear susceptibility.", "The remaining notes are on the crystal's structure and ground state.", "The gap in r²SCAN is typically 20 to 30% too narrow, by our tests."], "structure": {"cell": {"a": 5.112, "c": 22.973}, "sites": [["Ca", "3a", 0, 0, 0], ["Al", "6c", 0, 0, 0.4262], ["As", "6c", 0, 0, 0.2293], ["O", "3b", 0, 0, 0.5], ["O", "18f", 0.0134, 0.3859, 0.9352]], "relaxed_in": "r²SCAN", "starting_structure": "a calculated one from the Open Quantum Materials Database"}, "values": {"powder_d_pm_per_V": 1.19, "largest_d_with_pump_and_harmonic_polarised_alike_pm_per_V": 1.73, "light_polarised_for_that_d": "along a", "d_pm_per_V": {"d11": 1.73}, "refractive_indices_for_light_polarised": {"across c": 1.776, "along c": 1.671}, "miller_ratio_pm_per_V": 0.142}, "ground_state": {"method": "r²SCAN", "program": "dft", "energy_above_hull_meV_per_atom": 18, "magnetic_order": "none"}, "run_times": {"this_property": ["r²SCAN DFPT Raman tensors and χ⁽²⁾ with their ground state (12 atoms, 3×3×3 k-mesh, 4×4×4 k-mesh for the density and further k-points of its own for the field's response): 40 s on 16 vCPUs (AMD EPYC)."]}}